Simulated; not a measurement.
{"formula": "KCu2SnF8", "space_group": "P-1", "property": "relaxed structure and formation energy", "method": {"name": "r²SCAN", "program": "dft", "known_error": "On oxides and halides in our tests, it missed measured formation enthalpies by 0.07 eV per atom and volumes by 1% on average. Its competing phases and elements may have used any of our builds. Put on one zero, their energies agreed within 0.13 meV per atom in nine of ten, but about one magnetic run in fifty ended in another state."}, "notes": ["A learned potential took the relaxation's first steps, and DFT finished it. No distortion of lower symmetry was looked for, except any that an order of spins or orbitals brings, so the crystal may be unstable against one.", "The values with spin–orbit coupling rest on a further run, with no atom moved and the spins started along c. All the others leave it out.", "The hull is built from a list of measured and predicted phases of these elements, in the same method. Most of those were relaxed by a learned potential and then loosely by DFT, which in a few left the potential's cell as it was.", "In our tests the cohesive energies of 22 transition metals missed by 0.4 eV per atom on average, and a compound carries its elements' errors in proportion.", "The states at the Fermi level are averaged over about 0.1 eV.", "A label such as F1 counts that element's sites, in the structure's order.", "The formation energy is relative to bcc K, fcc Cu, grey Sn and F₂ molecules.", "Our list of phases has no other structure of this formula, so none was compared.", "Without a U, r²SCAN can turn an insulating oxide or halide with moments into a metal.", "r²SCAN can give a metal moments that are too large, or that the real one lacks, and can choose the wrong order."], "caution": "Some of these results are doubtful; see the notes after them.", "structure": {"cell": {"a": 4.799, "b": 5.262, "c": 7.504, "alpha": 75.44, "beta": 79.47, "gamma": 81.05}, "sites": [["K", "1a", 0, 0, 0], ["Cu", "2i", 0.4311, 0.4757, 0.2125], ["Sn", "1b", 0, 0, 0.5], ["F", "2i", 0.1471, 0.7558, 0.7173], ["F", "2i", 0.2207, 0.7875, 0.3254], ["F", "2i", 0.306, 0.2328, 0.4537], ["F", "2i", 0.4365, 0.2747, 1.0147]], "relaxed_in": "r²SCAN", "before_relaxation": {"source": "a calculated one from the Alexandria database", "space_group": "P-1", "cell": {"a": 4.976, "b": 5.3, "c": 7.532, "alpha": 77.51, "beta": 81.22, "gamma": 82.65}, "sites": [["K", "1a", 0, 0, 0], ["Cu", "2i", 0.4367, 0.4702, 0.2125], ["Sn", "1b", 0, 0, 0.5], ["F", "2i", 0.1609, 0.7687, 0.7136], ["F", "2i", 0.1999, 0.7826, 0.3223], ["F", "2i", 0.3039, 0.2361, 0.4453], ["F", "2i", 0.4108, 0.2862, 0.9997]]}}, "values": {"formation_energy_eV_per_atom": -2.283, "energy_above_hull_meV_per_atom": 88, "cohesive_energy_eV_per_atom": 3.86, "band_gap_eV": 0.0, "states_at_fermi_level_per_eV_per_atom": 0.35, "unenhanced_sommerfeld_coefficient_mJ_per_K2_per_mol_of_atoms": 0.83, "density_g_per_cm3": 4.05, "volume_Å3_per_atom": 14.92, "magnetic_order": "ferromagnetic", "kind_of_order_is_decided_in_this_method": false, "net_moment_μB_per_formula_unit": 1.0, "formation_energy_with_spin_orbit_eV_per_atom": -2.281, "band_gap_with_spin_orbit_eV": 0.0, "states_at_fermi_level_with_spin_orbit_per_eV_per_atom": 0.35, "dimensions_of_bonding": 3, "is_polar": false, "nearest_neighbours_Å": {"Cu–F": 1.94, "Sn–F": 1.97, "K–F": 2.68}, "neighbours": {"K": "8 F at 2.68 to 2.86 Å", "Cu": "5 F at 1.94 to 2.27 Å", "Sn": "6 F (2 at 1.97, 2 at 1.98 and 2 at 1.99 Å) [SnF₆ octahedron, angles 86 to 94°]", "F1 and F2": "1 Sn at 1.97 to 1.99 Å, 1 Cu at 2.07 to 2.27 Å (Sn–F–Cu 138 to 163°) and 1 K at 2.68 to 2.75 Å", "F3": "1 Sn at 1.98 Å and 1 Cu at 1.99 Å (Sn–F–Cu 125°)", "F4": "2 Cu at 1.94 and 2.02 Å (102° apart) and 2 K at 2.76 and 2.86 Å"}, "shortest_distances_of_other_pairs_Å": {"Cu–Cu": 3.09, "K–Cu": 3.41, "Cu–Sn": 3.53, "K–Sn": 3.75}, "lowest_mixture_of_other_formulas": [{"formula": "K2SnF6", "space_group": "P-3m1", "share_of_atoms": 0.375, "formation_energy_eV_per_atom": -2.989, "structure_is_from": "the Materials Project"}, {"formula": "CuSnF6", "space_group": "P-1", "share_of_atoms": 0.333, "formation_energy_eV_per_atom": -2.376, "structure_is_from": "the Materials Project"}, {"formula": "CuF2", "space_group": "P2_1/c", "share_of_atoms": 0.25, "formation_energy_eV_per_atom": -1.833, "structure_is_from": "the Materials Project"}, {"formula": "Cu", "share_of_atoms": 0.042}], "energy_above_that_mixture_meV_per_atom": 88}, "notes_on_the_results": {"notes": ["Through its 5 F, Cu shares an edge with 1 Cu, and corners with 3 Sn. Through its 6 F, Sn shares corners with 6 Cu. That count leaves out K.", "The magnetic order is undecided, since the lowest states are too close to rank with confidence.", "Any gap is under 0.05 eV. Its Fermi level lies about 0.2 eV above a gap of about 1.0 eV, with 1 electron between them for every 12 atoms, and about 0.2 eV below a gap of about 0.6 eV, with 1 hole between them for every 12 atoms."]}, "run_times": {"relaxation_and_ground_state": ["The learned potential PET-MAD, first guess at the structure, which DFT may not use (12 atoms): 10 s on 4 vCPUs (AMD EPYC).", "r²SCAN single point, 2 runs (12 atoms): 20 s (120 k-points, light settings) and 25 s (60 k-points, spin-polarised) on 4 vCPUs (Intel Xeon).", "r²SCAN single point, 26 runs (spin-polarised): from 9 s (12 atoms, 126 k-points, light settings) to 2.9 min (48 atoms, 144 k-points) on 16 vCPUs (Intel Xeon), summing to 16 min.", "r²SCAN relaxation, 2 runs (spin-polarised): 50 s (12 atoms, 224 k-points, 7 steps) and 4.0 min (48 atoms, 72 k-points, 5 steps) on 16 vCPUs (Intel Xeon).", "r²SCAN single point with band energies, 2 runs (12 atoms, 576 k-points, spin-polarised): 56 s (bands at 29 k-points) and 2.0 min (bands at 739 k-points) on 16 vCPUs (Intel Xeon).", "r²SCAN single point with density of states (12 atoms, 120 k-points, 960-point k-mesh for the density of states, spin-polarised): 39 s on 16 vCPUs (Intel Xeon).", "r²SCAN+SOC single point with density of states (12 atoms, 120 k-points, 960-point k-mesh for the density of states): 4.0 min on 16 vCPUs (Intel Xeon).", "Together these used 7.5 vCPU-hours."]}}